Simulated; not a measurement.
{"formula": "Tl2Sc2UTe6", "space_group": "C2/m", "property": "Bader charges", "method": {"name": "r²SCAN+rVV10, with Bader's analysis of the density", "program": "our DFT code", "known_error": "In our tests on over 100 crystals, our DFT code's and VASP's mean charges of an element differed by 0.01 e in the median, and by about 0.3 e at most, in perchlorates, where our DFT code's match a calculation with all the electrons."}, "notes": ["A Bader charge is not an oxidation state: in a salt it's usually smaller, and in an alloy it also counts how the atoms share the space.", "Our own script averages the atoms' charges, and gives any maximum of the density on a bond between two like atoms of a non-metal or metalloid to those atoms.", "The values leave out spin–orbit coupling.", "The remaining notes are on the crystal's structure and ground state.", "A partly filled 5f shell has several states in r²SCAN, and a calculation can end in one that is up to 0.1 eV per atom above the lowest, with another gap and another ranking of the magnetic orders.", "The ground state's moments on uranium are the spins alone, without the orbital moments that spin–orbit coupling brings. The real moments on uranium, and their order, may be quite different, or they may vanish.", "With moments on an open 5f shell, the gap in r²SCAN+rVV10 was typically one to two thirds of HSE06's in our tests, both without spin–orbit coupling, which may narrow them.", "With spin–orbit coupling a gap in r²SCAN+rVV10 is usually too narrow, so it needn't be nearer the real one than the gap without.", "r²SCAN+rVV10 can choose the wrong magnetic order, or give one to a crystal that really has none."], "caution": "The crystal's structure or ground state is in some doubt; see the notes after the results.", "values": {"mean_charges_e": {"Tl": 0.51, "Sc": 1.69, "U": 1.76, "Te": -1.03}, "mean_basin_volumes_Å3": {"Tl": 32.2, "Sc": 12.0, "U": 22.6, "Te": 43.8}}, "structure": {"cell": {"a": 7.332, "b": 12.832, "c": 8.432, "beta": 106.8}, "sites": [["Tl", "4g", 0, 0.1609, 0], ["Sc", "4h", 0, 0.3308, 0.5], ["U", "2c", 0, 0, 0.5], ["Te", "4i", 0.2795, 0, 0.2914], ["Te", "8j", 0.242, 0.1714, 0.7104]], "relaxed_in": "r²SCAN+rVV10", "starting_structure": "a calculated one from the Alexandria database"}, "ground_state": {"method": "r²SCAN+rVV10", "program": "our DFT code", "energy_above_hull_meV_per_atom": 36, "magnetic_order": "antiferromagnetic"}, "notes_on_the_results": {"notes": ["The remaining notes are on the crystal's structure and ground state.", "In its magnetic order, a distortion strains the crystal by up to 0.4%, which is averaged out in the structure that is given.", "The ground state's band edges weren't searched for again with spin–orbit coupling, so its gap with that may be too wide."]}, "run_times": {"this_property": ["Our DFT code, r²SCAN+rVV10 single point with Bader charges (22 atoms, 48 k-points, spin-polarised): 16 min on 16 vCPUs (Intel Xeon)."]}}